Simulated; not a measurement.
{"formula": "LaAuTe2", "space_group": "Pm", "property": "band gap", "method": {"name": "HSE06, without phonons or spin–orbit coupling, but for the values that name the coupling", "program": "dft", "known_error": "In our tests on 27 semiconductors to which it gave under 1 eV, HSE06 missed the measured gap by 0.2 eV on average."}, "notes": ["HSE06's band edges were sought on its k-mesh, at points where the ground state's bands lie at or near their edges, and where its own levels pointed to a narrower gap. So a place that symmetry doesn't fix is usually taken from those bands, and is only rough.", "The change that spin–orbit coupling makes to the gap is from HSE06 made self-consistent with it.", "Coordinates of k are in the reciprocal axes of the conventional cell."], "structure": {"cell": {"a": 4.2, "b": 4.582, "c": 6.6, "beta": 107.2}, "sites": [["La", "1a", 0, 0, 0], ["Au", "1b", 0.404, 0.5, 0.7695], ["Te", "1a", 0.2533, 0, 0.5608], ["Te", "1b", 0.5957, 0.5, 0.1953]], "relaxed_in": "r²SCAN+rVV10", "starting_structure": "a calculated one from the Alexandria database"}, "values": {"band_gap_eV": 0.5, "gap_type": "indirect", "valence_top_at": "zone-boundary point k = (0, 0.5, 0.5)", "conduction_bottom_at": "Γ", "least_direct_gap_eV": 0.87, "least_direct_gap_at": "near k = (0, 0.02, 0)", "band_gap_with_spin_orbit_eV": 0.46, "least_direct_gap_with_spin_orbit_eV": 0.71}, "ground_state": {"method": "r²SCAN+rVV10", "program": "dft", "energy_above_hull_meV_per_atom": 129, "band_gap_eV": 0.31, "band_gap_with_spin_orbit_eV": 0.24, "magnetic_order": "none"}, "notes_on_the_results": {"notes": ["The coupling changes the ground state's gap by at most a third, and on average narrows its direct gaps by under a third of the least one, so the bands are taken not to be inverted by it.", "The remaining notes are on the crystal's structure and ground state.", "Another structure of this formula, one from OQMD in space group Pbcm, lies 104 meV per atom below the crystal."]}, "run_times": {"this_property": ["HSE06 single point with band energies (4 atoms, 140 k-points, bands at 10 k-points): 24 s on 16 vCPUs (Intel Xeon).", "HSE06+SOC single point with band energies, 3 runs (4 atoms, 140 k-points): from 4.2 min (bands at 4 k-points) to 7.3 min (bands at 10 k-points) on 16 vCPUs (Intel Xeon), summing to 18 min.", "Together these used 4.9 vCPU-hours."]}}